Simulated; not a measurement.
{"formula": "Ag2CdGeTe2Se2", "space_group": "Fmm2", "property": "Seebeck coefficient against doping and temperature", "of": {"carriers": "electrons"}, "method": {"name": "Boltzmann equation at a constant relaxation time, on HSE06's bands with spin–orbit coupling, as our own script fitted them to its levels and r²SCAN's", "program": "The DFT code and BoltzTraP2 26.3.1", "known_error": "In our tests on five undoped semimetals at 300 K, it had the wrong sign in two, and missed the measured coefficients by 8 to 79 μV/K, while it gave another, Fe₂VAl, a false gap of about 1 eV. In later tests with the DFT code on ScAs and WSi₂, whose bands overlap by over 1 eV, it had the right signs, and missed their small coefficients by up to 7 μV/K. In our tests on 16 doped crystals with gaps under 1 eV in r²SCAN, it missed 66 measured coefficients by 20 μV/K in the median, and nine in ten by under 70."}, "notes": ["BoltzTraP2 interpolated the bands from 300 k-points that symmetry leaves distinct, and misses further points near the edges by about 1 meV.", "The undoped values hang on the gap, and the coefficient above all on the assumption that electrons and holes have the same relaxation time. At 300 K they hold only for a perfect crystal, since a real one's defects can outnumber so few carriers.", "Each mass is that of one parabolic band with as many electrons and the same conductivity or Seebeck coefficient. Those are of the electrons alone, and count the undoped crystal's own among them.", "The values without an axis are for grains of all orientations side by side.", "While one sign of carrier conducts, the coefficient depends on how the relaxation time changes with energy, and not on its length. The second set of values has scattering in proportion to the density of states, which in doped crystals missed measurements by more, nearly always falling short, and sometimes had the wrong sign.", "Doping only moves the Fermi level in the static crystal's bands, which is crude at 10²¹ per cm³. Phonon drag and polarons are left out, and whether the crystal can be so doped or so heated isn't calculated.", "The remaining notes are on the crystal's structure and ground state.", "r²SCAN+rVV10 puts Cu's and Ag's filled d levels too high, so such a compound's gap is typically 0.6 to 1.1 eV too narrow, and can close."], "caution": "Some of these results are doubtful; see the notes after them.", "structure": {"cell": {"a": 8.509, "b": 8.783, "c": 12.304}, "sites": [["Ag", "8b", 0.25, 0.25, 0], ["Cd", "4a", 0, 0, 0.228], ["Ge", "4a", 0, 0, 0.7314], ["Te", "8c", 0, 0.2349, 0.8582], ["Se", "8d", 0.2265, 0, 0.6141]], "relaxed_in": "r²SCAN+rVV10", "starting_structure": "a calculated one from the Open Quantum Materials Database"}, "values": {"net_doping_per_cm3": [1e+18, 1e+19, 1e+20, 1e+21], "seebeck_coefficient_microvolt_per_K": {"300 K": [-180, -63, -40, null], "600 K": [-271, -128, -77, null], "900 K": [-196, -190, -115, null]}, "seebeck_coefficient_with_scattering_by_density_of_states_microvolt_per_K": {"300 K": [-127, -21, 7, null], "600 K": [-204, -51, 25, null], "900 K": [-199, -89, 20, null]}, "seebeck_coefficient_by_axis_microvolt_per_K": {"a": {"300 K": [-175, -58, -43, null], "600 K": [-256, -121, -84, null], "900 K": [-97, -182, -123, null]}, "b": {"300 K": [-181, -66, -38, null], "600 K": [-280, -130, -76, null], "900 K": [-285, -196, -116, null]}, "c": {"300 K": [-186, -68, -37, null], "600 K": [-283, -134, -71, null], "900 K": [-254, -195, -103, null]}}, "conductivity_over_relaxation_time_1e18_per_ohm_m_s": {"300 K": [0.3, 2.2, 12, null], "600 K": [0.25, 2.0, 11, null], "900 K": [0.46, 1.7, 10, null]}, "conductivity_over_relaxation_time_by_axis_1e18_per_ohm_m_s": {"a": {"300 K": [0.38, 2.4, 13, null], "600 K": [0.3, 2.2, 12, null], "900 K": [0.59, 1.9, 11, null]}, "b": {"300 K": [0.27, 2.1, 11, null], "600 K": [0.24, 1.9, 10, null], "900 K": [0.4, 1.7, 9.7, null]}, "c": {"300 K": [0.25, 2.0, 11, null], "600 K": [0.22, 1.9, 10, null], "900 K": [0.4, 1.6, 9.4, null]}}, "undoped_seebeck_coefficient_microvolt_per_K": {"300 K": -383, "600 K": -213, "900 K": -147}, "undoped_seebeck_coefficient_with_scattering_by_density_of_states_microvolt_per_K": {"300 K": -683, "600 K": -342, "900 K": -220}, "undoped_seebeck_coefficient_by_axis_microvolt_per_K": {"a": {"300 K": -161, "600 K": -63, "900 K": -8}, "b": {"300 K": -675, "600 K": -386, "900 K": -293}, "c": {"300 K": -529, "600 K": -306, "900 K": -238}}, "undoped_conductivity_over_relaxation_time_1e18_per_ohm_m_s": {"300 K": 0.00031, "600 K": 0.052, "900 K": 0.38}, "undoped_conductivity_over_relaxation_time_by_axis_1e18_per_ohm_m_s": {"a": {"300 K": 0.00046, "600 K": 0.074, "900 K": 0.52}, "b": {"300 K": 0.00024, "600 K": 0.041, "900 K": 0.3}, "c": {"300 K": 0.00023, "600 K": 0.042, "900 K": 0.31}}, "undoped_carriers_of_each_sign_per_cm3": {"300 K": 770000000000000.0, "600 K": 1.7e+17, "900 K": 1.6e+18}, "fermi_level_above_the_conduction_band_bottom_eV": {"300 K": [0.02, 0.16, 0.42, null], "600 K": [-0.03, 0.13, 0.4, null], "900 K": [-0.06, 0.09, 0.37, null]}, "conductivity_mass_in_electron_masses": {"300 K": [0.094, 0.13, 0.24, null], "600 K": [0.11, 0.14, 0.26, null], "900 K": [0.15, 0.17, 0.28, null]}, "seebeck_mass_in_electron_masses": {"300 K": [0.08, 0.1, 0.29, null], "600 K": [0.093, 0.11, 0.29, null], "900 K": [0.12, 0.14, 0.31, null]}, "highest_power_factor_over_relaxation_time_1e10_W_per_m_K2_s": {"300 K": 2.0, "600 K": 7.9, "900 K": 17}, "doping_at_that_power_factor_per_cm3": {"300 K": 2e+20, "600 K": 2e+20, "900 K": 2e+20}, "seebeck_coefficient_at_that_power_factor_microvolt_per_K": {"300 K": -34, "600 K": -68, "900 K": -94}, "with_a_coefficient_of_at_least_100_microvolt_per_K": {"highest_power_factor_over_relaxation_time_1e10_W_per_m_K2_s": {"300 K": 1.0, "600 K": 3.7, "900 K": 16}, "doping_at_that_power_factor_per_cm3": {"300 K": 2e+18, "600 K": 2e+19, "900 K": 2e+20}, "seebeck_coefficient_at_that_power_factor_microvolt_per_K": {"300 K": -140, "600 K": -101, "900 K": -100}}, "gap_of_these_bands_eV": 0.41}, "ground_state": {"method": "r²SCAN+rVV10", "program": "dft", "energy_above_hull_meV_per_atom": 44, "magnetic_order": "none"}, "notes_on_the_results": {"notes": ["The bands are r²SCAN's, corrected by a fit to HSE06's own levels at 49 k-points. Near the edges the fit misses a point that is left out of it by about 17 meV, on average.", "The bands have a gap of 0.41 eV, against a gap of 0.02 eV in r²SCAN with spin–orbit coupling. HSE06 was made self-consistent on a thin k-mesh, which can widen a narrow gap by about 0.05 eV.", "Within 0.3 eV of their bottom, the conduction bands have minima at Γ (one valley). Near the valence band's top the fit misses one of HSE06's own levels by 32 meV.", "If the real crystal has a gap, even HSE06 may leave it too narrow or closed, since the structure was relaxed without one, which can move the bonds that set it.", "The undoped crystal's own electrons and holes change the coefficient by 10 μV/K or more up to 10¹⁸ per cm³ at 900 K, and the second set's often at heavier doping and lower temperature too. Those values hang on the gap, and on giving electrons and holes the same relaxation time.", "A null Seebeck coefficient at one doping is where the Fermi level would lie over 0.5 eV beyond the gap, which wasn't calculated.", "The highest power factor is sought among the dopings of 10¹⁷ to 10²¹ per cm³ that give the coefficient the carriers' own sign, and leave the Fermi level within 0.5 eV of the gap. At 300, 600 and 900 K it is still rising at one of those limits. At 300, 600 and 900 K its coefficient is under 100 μV/K in size, so the carriers' own conduction of heat would leave a poor thermoelectric."]}, "run_times": {"this_property": ["r²SCAN single point, 2 runs (8 atoms): 11 s (45 k-points) and 34 s (400 k-points) on 4 vCPUs (AMD EPYC).", "r²SCAN single point with band energies, 2 runs (8 atoms, 200 k-points): 22 s (bands at 193 k-points) and 29 s (bands at 550 k-points) on 16 vCPUs (AMD EPYC).", "r²SCAN single point with band energies, 2 runs (8 atoms, 200 k-points): 14 s (bands at 12 k-points) and 33 s (bands at 15 k-points) on 4 vCPUs.", "r²SCAN+SOC single point with band energies, 8 runs (8 atoms, 245 k-points): from 21 s (bands at 7 k-points) to 61 s (bands at 79 k-points) on 16 vCPUs, summing to 5.5 min.", "Gaussian-process model of a hybrid's correction to the bands, 4 runs: 2 s each on 4 vCPUs (Intel Xeon), summing to 8 s.", "HSE06+SOC single point with band energies, 3 runs (8 atoms, 16 k-points, light settings): from 2.6 min (bands at 12 k-points) to 3.3 min (bands at 18 k-points) on 16 vCPUs (AMD EPYC), summing to 8.5 min.", "BoltzTraP2, band interpolation and Boltzmann transport (8 atoms, 8 bands, 300 irreducible k-points): 15 s on 4 vCPUs (Intel Xeon).", "BoltzTraP2, band interpolation and search for valleys (8 atoms, 8 bands, 300 irreducible k-points): 12 s on 4 vCPUs (Intel Xeon).", "Together these used 4.1 vCPU-hours."]}}